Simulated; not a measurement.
{"material": "amorphous SiO₂/largely crystalline HfO₂ with an oxide layer of 75% Ac and 25% Ce", "family": "dipole layers between amorphous silica and largely crystalline hafnia", "design": {"dopant": "Ac", "codopant": "Ce", "share": 25}, "added_cations_1e14_per_cm2": {"Ac": 5.44, "Ce": 1.81}, "method": "Learned potentials made this structure. NEP89 quenched the two films, and PET-MAD relaxed them, and then, with every mass set to 25 u, melted the middle of the stack at 5000 K, held it at 3200 K for 4.5 ps, cooled it to 1400 K in 9 ps and then to 100 K, and relaxed it. r²SCAN at 500 eV (PAW, Γ point, dipole correction) then relaxed it for up to 12 steps, towards 0.12 eV/Å. Atoms tagged 0 stayed where the potentials put them, and those tagged 2 moved as one body. The undoped stacks' and crystalline oxides' values were calculated beforehand in the DFT code, with the same PAW files. A threshold shift is the vacuum step of a blank, which is the same stack with a layer of HfO₂, less this stack's.", "check_against_measurements": "This method missed its check: for six elements, differences between mean shifts were 0.32 V off, where 0.25 was allowed and predicting no change gives 0.44. That supports a large change's direction, and not its size. The other quantities are unchecked. No measured shift was compared for Ac. No measured shift was compared for Ce.", "limits": "There is no silicon channel, gate metal or fixed charge, and the layer was put at the interface by hand. The potentials have no explicit long-range electrostatics. PET-MAD's energies favour large dipoles more than r²SCAN's do, so it probably exaggerates differences between layers. The slab's free faces can set its gap. The melt's height is fixed by an assumed volume for each oxide, which the added thickness mostly repeats.", "note": "This is one small glass. Its step scatters from glass to glass by 0.6 to 1.2 V, depending on the layer, so only the mean of many is a prediction. A state's shares are as the DFT code divides it among the atoms, and another division would give other shares.", "zero_of_the_shifts": "The blank only adds HfO₂ to HfO₂, which should shift nothing, yet its vacuum step lies 0.26 ± 0.05 V from that of the stack with no layer, for an unknown cause. So the zero of these shifts is unsure by about that much, and those from the blank were mostly more negative than the measured ones.", "threshold_shift_of_all_cells_V": {"mean": -0.518, "standard_error": 0.067, "cells": 126, "mean_from_the_stack_with_no_layer": -0.249}, "r2SCAN": {"vacuum_step_hafnia_less_silica_eV": -0.926, "slab_gap_eV": 1.502, "highest_filled_state_shares": {"O": 0.96, "Si": 0.0, "Hf": 0.03, "Ac": 0.0, "Ce": 0.0}, "lowest_empty_state_shares": {"O": 0.04, "Si": 0.0, "Hf": 0.0, "Ac": 0.0, "Ce": 0.96}, "threshold_shift_V": -0.025, "largest_force_left_eV_per_angstrom": 0.086, "dopants": {"Ac": {"effective_coordination_number": 6.2, "oxygen_bond_angstrom": 2.558, "share_of_its_oxygens_on_Si": 0.36, "share_of_its_oxygens_on_Hf": 0.7}, "Ce": {"effective_coordination_number": 5.99, "oxygen_bond_angstrom": 2.304, "share_of_its_oxygens_on_Si": 0.25, "share_of_its_oxygens_on_Hf": 0.75}}, "Si_O_Si_bridges": 42, "oxygens_on_one_Si": 12, "O_O_bonds": 0}, "structure_from_the_learned_potentials": {"cell_angstrom": [10.5, 10.5, 30.0], "elements": "O O O O Si O O Si O O O Si O O Si O O Si O O O O O O O O O O Si O Si O Si O O Si O Si O O O O Si O Si O O Si O O Si Si Si O O Si O O O O O Si Si O Si Si O Si Si Si O O O O O O O O O O Hf Hf Hf Hf Hf O Hf O O Hf Hf O O O O O O O O Hf O O O Hf Hf O Hf O O Hf Hf O Hf O O Hf O O O O O O Hf O O Hf Hf Hf O O Hf Hf Hf O Hf O O O O O O O O O Ac Ac O O O Ac O O Ac O O O Ac O O O Ce Ac O O Ce", "tags": "010000101011000010001100101101100111011101101010101010001111111000110110212121212221211122121222221122121221111222212111122112112111222211111221111111111111111111111", "positions_angstrom": [[1.927, 1.31, 7.873], [1.939, 9.112, 14.846], [3.949, 4.829, 6.102], [0.362, 1.265, 5.752], [1.901, 1.433, 6.24], [4.692, 8.739, 5.618], [9.989, 8.789, 15.061], [2.369, 4.428, 6.232], [6.814, 9.894, 12.196], [0.579, 6.617, 7.676], [0.275, 6.5, 12.217], [5.242, 6.366, 13.002], [9.398, 4.539, 7.453], [5.057, 4.369, 8.303], [8.849, 8.543, 6.298], [2.846, 0.21, 5.726], [0.465, 9.959, 12.737], [0.757, 1.27, 8.99], [10.086, 7.746, 5.576], [2.122, 8.178, 6.097], [2.194, 1.222, 11.87], [8.358, 4.909, 11.863], [7.41, 8.107, 5.665], [7.438, 3.297, 8.678], [5.504, 3.036, 10.626], [5.612, 6.641, 6.912], [4.541, 8.031, 9.848], [2.294, 6.79, 10.517], [5.364, 5.053, 6.872], [0.886, 3.319, 12.646], [4.512, 3.46, 11.849], [6.166, 9.104, 7.736], [8.04, 3.655, 7.201], [3.057, 3.609, 11.141], [0.189, 5.302, 9.803], [8.979, 8.246, 9.484], [9.86, 1.13, 8.185], [7.044, 10.321, 13.743], [4.513, 2.43, 13.067], [0.792, 2.539, 10.071], [2.357, 2.89, 5.678], [8.232, 9.577, 9.97], [7.443, 5.987, 11.118], [6.804, 4.389, 6.391], [1.754, 2.726, 11.432], [1.598, 4.3, 7.688], [0.392, 0.926, 14.977], [5.981, 8.136, 6.428], [7.648, 1.42, 10.815], [1.528, 5.65, 5.477], [7.056, 10.469, 10.661], [9.491, 1.085, 6.598], [6.118, 3.926, 9.429], [8.904, 10.156, 6.146], [3.611, 9.394, 7.924], [0.962, 7.053, 6.158], [4.921, 4.888, 12.49], [10.494, 7.992, 10.021], [8.199, 7.039, 10.209], [0.85, 0.02, 10.037], [6.39, 5.352, 10.117], [0.559, 9.904, 14.42], [3.411, 7.842, 10.997], [8.875, 8.168, 7.872], [4.966, 9.235, 8.815], [0.256, 5.11, 8.191], [4.152, 7.428, 12.405], [0.665, 6.642, 10.687], [3.306, 9.262, 6.324], [1.503, 10.296, 11.518], [5.63, 10.348, 9.826], [8.444, 2.309, 6.378], [2.586, 6.658, 24.461], [6.668, 10.266, 20.664], [2.582, 1.409, 24.464], [8.143, 1.0, 14.026], [6.084, 9.098, 24.519], [5.998, 8.338, 17.077], [4.331, 1.449, 22.509], [4.81, 3.987, 18.455], [9.584, 5.287, 22.989], [4.334, 2.702, 24.093], [0.835, 7.951, 24.091], [8.345, 2.233, 15.739], [7.833, 7.951, 24.091], [6.101, 4.981, 20.876], [0.638, 6.351, 20.293], [4.312, 0.03, 18.859], [7.833, 1.451, 22.509], [0.834, 2.701, 24.092], [7.958, 0.874, 19.498], [2.584, 9.099, 24.523], [0.524, 5.164, 18.666], [0.836, 4.172, 22.703], [0.83, 1.45, 22.507], [2.584, 3.85, 24.521], [9.583, 6.655, 24.461], [7.831, 6.701, 22.506], [6.538, 2.34, 19.682], [2.549, 0.195, 17.746], [6.082, 6.658, 24.461], [9.584, 3.847, 24.514], [3.596, 3.729, 15.511], [2.586, 0.037, 22.994], [7.79, 8.514, 20.737], [6.084, 1.409, 24.464], [6.084, 5.288, 22.99], [1.583, 0.278, 19.775], [9.759, 7.402, 17.566], [7.841, 4.029, 20.252], [4.526, 2.15, 19.203], [7.834, 9.424, 22.703], [6.084, 0.038, 22.994], [9.584, 9.095, 24.515], [6.084, 3.849, 24.518], [0.151, 9.393, 19.521], [4.332, 6.699, 22.504], [8.032, 6.05, 16.039], [3.581, 0.795, 16.006], [2.391, 5.411, 20.844], [0.661, 9.79, 17.546], [4.334, 4.172, 22.704], [4.334, 7.95, 24.091], [8.47, 9.356, 18.893], [8.046, 0.842, 17.305], [7.834, 2.702, 24.092], [9.469, 5.244, 17.313], [4.709, 2.197, 15.037], [4.334, 9.422, 22.705], [4.21, 6.549, 18.669], [4.271, 5.101, 20.076], [4.895, 8.454, 18.674], [9.586, 0.037, 22.992], [0.838, 9.424, 22.705], [2.584, 5.287, 22.991], [7.833, 4.174, 22.702], [3.267, 8.728, 17.233], [9.708, 7.813, 20.577], [7.827, 4.894, 18.499], [9.547, 5.051, 20.9], [3.526, 3.111, 20.497], [9.584, 1.405, 24.464], [0.833, 6.698, 22.507], [0.404, 5.704, 15.734], [5.788, 5.376, 16.715], [9.184, 6.302, 13.89], [9.098, 3.565, 14.346], [2.641, 2.136, 18.183], [6.722, 6.758, 12.395], [9.051, 2.65, 12.118], [9.132, 2.495, 19.838], [7.288, 8.975, 14.627], [1.211, 3.294, 15.169], [2.693, 9.222, 11.436], [6.464, 2.959, 15.81], [6.269, 7.678, 19.902], [1.068, 2.707, 20.155], [9.438, 10.491, 20.835], [5.652, 0.386, 14.373], [5.192, 6.571, 14.587], [8.265, 8.955, 16.676], [4.36, 8.971, 15.004], [1.475, 7.866, 19.282], [9.73, 3.271, 16.836], [1.203, 7.68, 16.78]]}, "structure_after_r2SCAN": {"cell_angstrom": [10.5, 10.5, 30.0], "elements": "O O O O Si O O Si O O O Si O O Si O O Si O O O O O O O O O O Si O Si O Si O O Si O Si O O O O Si O Si O O Si O O Si Si Si O O Si O O O O O Si Si O Si Si O Si Si Si O O O O O O O O O O Hf Hf Hf Hf Hf O Hf O O Hf Hf O O O O O O O O Hf O O O Hf Hf O Hf O O Hf Hf O Hf O O Hf O O O O O O Hf O O Hf Hf Hf O O Hf Hf Hf O Hf O O O O O O O O O Ac Ac O O O Ac O O Ac O O O Ac O O O Ce Ac O O Ce", "tags": "010000101011000010001100101101100111011101101010101010001111111000110110212121212221211122121222221122121221111222212111122112112111222211111221111111111111111111111", "positions_angstrom": [[1.927, 1.31, 7.873], [1.902, 8.915, 14.693], [3.949, 4.829, 6.102], [0.362, 1.265, 5.752], [1.901, 1.433, 6.24], [4.692, 8.739, 5.618], [9.954, 8.626, 14.862], [2.369, 4.428, 6.232], [6.819, 9.837, 12.086], [0.579, 6.617, 7.676], [0.526, 6.466, 12.181], [5.176, 6.233, 12.893], [9.398, 4.539, 7.453], [5.057, 4.369, 8.303], [8.849, 8.543, 6.298], [2.846, 0.21, 5.726], [0.5, 9.903, 12.63], [0.757, 1.27, 8.99], [10.086, 7.746, 5.576], [2.122, 8.178, 6.097], [2.294, 1.121, 11.726], [8.479, 5.033, 11.674], [7.41, 8.107, 5.665], [7.438, 3.297, 8.678], [5.395, 2.928, 10.498], [5.612, 6.641, 6.912], [4.604, 7.973, 9.78], [2.263, 6.802, 10.202], [5.364, 5.053, 6.872], [0.92, 3.107, 12.708], [4.491, 3.341, 11.776], [6.166, 9.104, 7.736], [8.04, 3.655, 7.201], [3.01, 3.608, 11.161], [0.147, 5.282, 9.786], [8.905, 8.296, 9.476], [9.86, 1.13, 8.185], [7.12, 10.258, 13.618], [4.516, 2.233, 12.915], [0.78, 2.503, 10.091], [2.357, 2.89, 5.678], [8.26, 9.703, 9.887], [7.398, 6.023, 11.046], [6.804, 4.389, 6.391], [1.772, 2.633, 11.445], [1.598, 4.3, 7.688], [0.457, 0.736, 14.973], [5.981, 8.136, 6.428], [7.55, 1.484, 10.817], [1.528, 5.65, 5.477], [7.034, 10.516, 10.603], [9.491, 1.085, 6.598], [6.095, 3.871, 9.411], [8.904, 10.156, 6.146], [3.611, 9.394, 7.924], [0.962, 7.053, 6.158], [5.015, 4.692, 12.497], [10.368, 7.946, 10.078], [7.945, 7.181, 10.115], [0.865, -0.042, 9.954], [6.344, 5.266, 10.149], [0.548, 9.755, 14.305], [3.394, 7.745, 10.833], [8.875, 8.168, 7.872], [4.966, 9.235, 8.815], [0.256, 5.11, 8.191], [4.048, 7.178, 12.21], [0.683, 6.62, 10.617], [3.306, 9.262, 6.324], [1.546, 10.218, 11.417], [5.596, 10.37, 9.797], [8.444, 2.309, 6.378], [2.366, 6.512, 24.072], [6.383, 10.028, 20.254], [2.362, 1.263, 24.075], [8.26, 0.895, 13.876], [5.863, 8.952, 24.131], [5.872, 8.343, 16.848], [4.111, 1.302, 22.121], [4.593, 3.907, 18.143], [9.364, 5.141, 22.601], [4.114, 2.555, 23.705], [0.615, 7.804, 23.702], [8.34, 2.124, 15.597], [7.612, 7.805, 23.702], [5.884, 4.839, 20.507], [0.45, 6.255, 19.96], [4.067, -0.026, 18.543], [7.613, 1.305, 22.12], [0.614, 2.554, 23.703], [7.719, 0.723, 19.156], [2.364, 8.952, 24.134], [0.46, 4.996, 18.376], [0.615, 4.026, 22.314], [0.61, 1.303, 22.119], [2.364, 3.704, 24.132], [9.362, 6.509, 24.073], [7.611, 6.554, 22.118], [6.289, 2.186, 19.332], [2.332, 0.107, 17.402], [5.862, 6.511, 24.073], [9.364, 3.7, 24.126], [3.739, 3.711, 15.339], [2.366, -0.109, 22.606], [7.608, 8.33, 20.385], [5.863, 1.262, 24.075], [5.864, 5.141, 22.602], [1.346, 0.197, 19.357], [9.79, 7.222, 17.525], [7.616, 3.876, 19.896], [4.287, 2.066, 18.844], [7.613, 9.278, 22.315], [5.864, -0.109, 22.605], [9.364, 8.949, 24.126], [5.864, 3.703, 24.129], [-0.039, 9.246, 19.19], [4.112, 6.552, 22.116], [8.02, 6.288, 15.911], [3.491, 0.764, 15.71], [2.18, 5.295, 20.498], [0.529, 9.543, 17.221], [4.113, 4.025, 22.315], [4.113, 7.803, 23.703], [8.295, 9.163, 18.564], [7.942, 0.725, 17.08], [7.614, 2.555, 23.703], [9.414, 5.12, 17.063], [4.761, 2.106, 14.873], [4.114, 9.276, 22.316], [4.013, 6.498, 18.352], [4.049, 5.019, 19.729], [4.754, 8.412, 18.439], [9.365, -0.11, 22.603], [0.618, 9.277, 22.316], [2.364, 5.14, 22.602], [7.613, 4.027, 22.314], [3.161, 8.646, 16.981], [9.541, 7.7, 20.306], [7.707, 4.704, 18.125], [9.328, 4.922, 20.508], [3.279, 2.998, 20.134], [9.364, 1.258, 24.075], [0.613, 6.552, 22.118], [0.394, 5.609, 15.586], [5.668, 5.257, 16.477], [9.27, 6.269, 13.708], [8.962, 3.611, 14.288], [2.362, 2.085, 17.735], [6.662, 6.685, 12.364], [9.049, 2.706, 12.041], [8.864, 2.335, 19.553], [7.315, 8.855, 14.416], [1.338, 3.099, 15.249], [2.73, 9.135, 11.33], [6.478, 2.876, 15.666], [6.143, 7.441, 19.522], [0.802, 2.65, 19.752], [9.203, 10.337, 20.472], [5.777, 0.339, 14.318], [5.048, 6.531, 14.455], [8.148, 8.562, 16.429], [4.338, 8.94, 14.759], [1.397, 7.791, 19.093], [9.736, 3.111, 16.726], [1.225, 7.507, 16.61]]}, "run_times": ["melt and quench of 2 cells with the learned potential PET-MAD, 64 runs (165 atoms): 2,107 to 7,137 s each on 4 vCPUs (AMD EPYC, Intel Xeon).", "r²SCAN relaxation, 128 runs (165 atoms): 450 to 18,720 s each on 16 vCPUs (AMD EPYC, Intel Xeon).", "HSE06 single point, 4 runs (165 atoms): 809 to 3,202 s each on 16 vCPUs (AMD EPYC, Intel Xeon)."]}